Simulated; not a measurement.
{"material": "amorphous SrO on GaN", "family": "amorphous insulators on GaN and silicon carbide", "design": {"channel": "GaN", "host": "Sr", "guest": null, "share": 0.2, "nitrogen": 0}, "what": "one periodic stack of amorphous SrO and GaN(0001), with two interfaces", "formula": "Ga120Sr53H18N120O62", "method": "Quenched from the melt with the learned potential PET-MAD, and partly relaxed in r²SCAN with the channel's inner planes held. The barriers use this stack's line-up, HSE06 edges for the channel, and dielectric-dependent PBE0 edges for the vibrating glass. The channel is two mirrored halves, whose backs are capped with hydrogen and face each other across a gap.", "check_against_measurements": {"summary": "Barriers for holes were compared with 18 photoemission values from three groups, mostly of simple oxides on GaN. A change of insulator within one group's values was 0.63 eV off, against 1.03 eV for predicting no change, but among the metal oxides alone it was hardly better than predicting no change. Barriers for electrons failed the same check (1.6 eV off, no better than no change), and oxynitrides, the interface's own dipole and the other properties are unchecked.", "properties": {"barrier for holes": {"bar": "missed, with an error in a change of 0.63 eV, where 0.5 was allowed and predicting no change gives 1.03", "least_change_taken_as_resolved": "0.65 eV"}}, "failed": {"barrier for electrons": "an error in a change of 1.63 eV, against a bar of 0.50 and 1.60 for predicting no change"}}, "known_limit": "Against 12 measured cases on GaN and SiC, ten of this method's conduction edges were within about 0.8 eV, as often high as low. MgO's was about 3 eV too low, and that of an oxide of Al and Ti 1.5 eV too high. So a change in the barrier for electrons between insulators was no better than predicting none.", "caveats": ["By our own rule, a cell is partly crystallised if its cations' strongest Bragg peak is over half a perfect crystal's. Glassy ones have 0.15 to 0.4 of it, and some lie between.", "The hybrid's gaps of these glasses can miss those of real films by about 2 eV either way. Silica's is 9.9 eV against a measured 8.9 (Afanas'ev and Stesmans, 2000), and MgO's barriers on GaN are 2.3 eV for holes and 0.1 for electrons, against a measured 1.2 and 2.8 (Supardan and colleagues, 2019)."], "quench_ps": 13.8, "partly_crystallised": false, "strongest_bragg_peak_of_the_cations": 0.286, "barriers_ev": {"electrons": 0.753, "holes": 0.217}, "r2scan_gap_at_one_k_point_ev": 1.634, "largest_force_left_ev_angstrom": 0.063, "structure_from_learned_potential": {"lattice_angstrom": [[9.567, 5.524, 0.0], [-9.567, 5.524, 0.0], [0.0, 0.0, 52.475]], "sites_fractional": [["Ga", 0.9839, 0.4904, 0.5362], ["Ga", 0.1826, 0.8291, 0.5361], ["Ga", 0.0008, 0.0003, 0.5309], ["Ga", 0.1762, 0.3544, 0.5364], ["Ga", 0.3345, 0.6674, 0.5302], ["Ga", 0.3165, 0.1573, 0.5361], ["Ga", 0.5149, 0.4954, 0.5361], ["Ga", 0.6506, 0.8244, 0.5364], ["Ga", 0.5098, 0.021, 0.5364], ["Ga", 0.668, 0.3345, 0.5299], ["Ga", 0.8437, 0.6901, 0.5359], ["Ga", 0.8495, 0.1622, 0.5361], ["N", 0.1594, 0.6538, 0.5224], ["N", 0.3366, 0.0029, 0.5229], ["N", 0.1617, 0.1766, 0.5227], ["N", 0.3504, 0.5072, 0.5223], ["N", 0.4959, 0.8435, 0.5227], ["N", 0.4928, 0.3206, 0.5224], ["N", 0.669, 0.6695, 0.5228], ["N", 0.826, 0.9868, 0.5225], ["N", 0.6842, 0.174, 0.5224], ["N", 0.8294, 0.5109, 0.5227], ["N", 0.0185, 0.8414, 0.5221], ["N", 0.0029, 0.336, 0.5228], ["Ga", 0.1645, 0.665, 0.4849], ["Ga", 0.3338, 0.0004, 0.4858], ["Ga", 0.167, 0.169, 0.4851], ["Ga", 0.3354, 0.4996, 0.4849], ["Ga", 0.5008, 0.8359, 0.4851], ["Ga", 0.4977, 0.3316, 0.4849], ["Ga", 0.6669, 0.667, 0.4858], ["Ga", 0.8314, 0.9982, 0.485], ["Ga", 0.6689, 0.1662, 0.4849], ["Ga", 0.8342, 0.5028, 0.485], ["Ga", 0.0024, 0.8334, 0.4849], ["Ga", 0.0004, 0.3336, 0.4858], ["N", 0.0, 0.5, 0.473], ["N", 0.1667, 0.8333, 0.473], ["N", 0.0, 0.0, 0.473], ["N", 0.1667, 0.3333, 0.473], ["N", 0.3333, 0.6667, 0.473], ["N", 0.3333, 0.1667, 0.473], ["N", 0.5, 0.5, 0.473], ["N", 0.6667, 0.8333, 0.473], ["N", 0.5, 0.0, 0.473], ["N", 0.6667, 0.3333, 0.473], ["N", 0.8333, 0.6667, 0.473], ["N", 0.8333, 0.1667, 0.473], ["Ga", 0.0, 0.5, 0.4357], ["Ga", 0.1667, 0.8333, 0.4357], ["Ga", 0.0, 0.0, 0.4357], ["Ga", 0.1667, 0.3333, 0.4357], ["Ga", 0.3333, 0.6667, 0.4357], ["Ga", 0.3333, 0.1667, 0.4357], ["Ga", 0.5, 0.5, 0.4357], ["Ga", 0.6667, 0.8333, 0.4357], ["Ga", 0.5, 0.0, 0.4357], ["Ga", 0.6667, 0.3333, 0.4357], ["Ga", 0.8333, 0.6667, 0.4357], ["Ga", 0.8333, 0.1667, 0.4357], ["N", 0.1667, 0.6667, 0.4235], ["N", 0.3333, 1.0, 0.4235], ["N", 0.1667, 0.1667, 0.4235], ["N", 0.3333, 0.5, 0.4235], ["N", 0.5, 0.8333, 0.4235], ["N", 0.5, 0.3333, 0.4235], ["N", 0.6667, 0.6667, 0.4235], ["N", 0.8333, 1.0, 0.4235], ["N", 0.6667, 0.1667, 0.4235], ["N", 0.8333, 0.5, 0.4235], ["N", 0.0, 0.8333, 0.4235], ["N", 1.0, 0.3333, 0.4235], ["Ga", 0.1667, 0.6667, 0.3862], ["Ga", 0.3333, 1.0, 0.3862], ["Ga", 0.1667, 0.1667, 0.3862], ["Ga", 0.3333, 0.5, 0.3862], ["Ga", 0.5, 0.8333, 0.3862], ["Ga", 0.5, 0.3333, 0.3862], ["Ga", 0.6667, 0.6667, 0.3862], ["Ga", 0.8333, 1.0, 0.3862], ["Ga", 0.6667, 0.1667, 0.3862], ["Ga", 0.8333, 0.5, 0.3862], ["Ga", 0.0, 0.8333, 0.3862], ["Ga", 1.0, 0.3333, 0.3862], ["N", 0.0, 0.5, 0.374], ["N", 0.1667, 0.8333, 0.374], ["N", 0.0, 0.0, 0.374], ["N", 0.1667, 0.3333, 0.374], ["N", 0.3333, 0.6667, 0.374], ["N", 0.3333, 0.1667, 0.374], ["N", 0.5, 0.5, 0.374], ["N", 0.6667, 0.8333, 0.374], ["N", 0.5, 0.0, 0.374], ["N", 0.6667, 0.3333, 0.374], ["N", 0.8333, 0.6667, 0.374], ["N", 0.8333, 0.1667, 0.374], ["Ga", 0.0, 0.5, 0.3367], ["Ga", 0.1667, 0.8333, 0.3367], ["Ga", 0.0, 0.0, 0.3367], ["Ga", 0.1667, 0.3333, 0.3367], ["Ga", 0.3333, 0.6667, 0.3367], ["Ga", 0.3333, 0.1667, 0.3367], ["Ga", 0.5, 0.5, 0.3367], ["Ga", 0.6667, 0.8333, 0.3367], ["Ga", 0.5, 0.0, 0.3367], ["Ga", 0.6667, 0.3333, 0.3367], ["Ga", 0.8333, 0.6667, 0.3367], ["Ga", 0.8333, 0.1667, 0.3367], ["N", 0.1667, 0.6667, 0.3245], ["N", 0.3333, 1.0, 0.3245], ["N", 0.1667, 0.1667, 0.3245], ["N", 0.3333, 0.5, 0.3245], ["N", 0.5, 0.8333, 0.3245], ["N", 0.5, 0.3333, 0.3245], ["N", 0.6667, 0.6667, 0.3245], ["N", 0.8333, 1.0, 0.3245], ["N", 0.6667, 0.1667, 0.3245], ["N", 0.8333, 0.5, 0.3245], ["N", 0.0, 0.8333, 0.3245], ["N", 1.0, 0.3333, 0.3245], ["H", 0.3333, 1.0, 0.3051], ["H", 0.1667, 0.1667, 0.3051], ["H", 0.3333, 0.5, 0.3051], ["H", 0.5, 0.8333, 0.3051], ["H", 0.6667, 0.6667, 0.3051], ["H", 0.6667, 0.1667, 0.3051], ["H", 0.8333, 0.5, 0.3051], ["H", 0.0, 0.8333, 0.3051], ["H", 1.0, 0.3333, 0.3051], ["Ga", 0.0103, 0.5212, 0.9969], ["Ga", 0.1629, 0.8497, 0.9994], ["Ga", 0.0165, 0.9949, 0.0026], ["Ga", 0.1633, 0.3346, 0.9976], ["Ga", 0.344, 0.6759, 0.9971], ["Ga", 0.3317, 0.1659, 0.0082], ["Ga", 0.496, 0.4966, 0.9984], ["Ga", 0.6876, 0.8356, 0.998], ["Ga", 0.4979, 0.0074, 0.9988], ["Ga", 0.6753, 0.3354, 0.998], ["Ga", 0.83, 0.6626, 0.0099], ["Ga", 0.8348, 0.1653, 0.9977], ["N", 0.1782, 0.684, 0.0103], ["N", 0.3322, 0.0, 0.0143], ["N", 0.1685, 0.1732, 0.0138], ["N", 0.3321, 0.5019, 0.0108], ["N", 0.5152, 0.8423, 0.0098], ["N", 0.5041, 0.3327, 0.0117], ["N", 0.6613, 0.6613, 0.013], ["N", 0.8488, 0.0047, 0.0116], ["N", 0.6699, 0.1686, 0.0115], ["N", 0.8366, 0.4986, 0.0129], ["N", 0.9956, 0.8251, 0.0161], ["N", 0.9996, 0.3426, 0.0098], ["Ga", 0.1686, 0.6688, 0.0482], ["Ga", 0.3337, 0.9977, 0.0509], ["Ga", 0.1653, 0.1687, 0.0508], ["Ga", 0.3322, 0.5003, 0.0483], ["Ga", 0.5019, 0.8344, 0.0479], ["Ga", 0.5032, 0.3357, 0.0498], ["Ga", 0.663, 0.6666, 0.0505], ["Ga", 0.8344, 0.0011, 0.0489], ["Ga", 0.6672, 0.1664, 0.0486], ["Ga", 0.8344, 0.4965, 0.0503], ["Ga", 0.0018, 0.8341, 0.0522], ["Ga", 0.9996, 0.3345, 0.0478], ["N", 0.0, 0.5, 0.0617], ["N", 0.1667, 0.8333, 0.0617], ["N", 0.0, 0.0, 0.0617], ["N", 0.1667, 0.3333, 0.0617], ["N", 0.3333, 0.6667, 0.0617], ["N", 0.3333, 0.1667, 0.0617], ["N", 0.5, 0.5, 0.0617], ["N", 0.6667, 0.8333, 0.0617], ["N", 0.5, 0.0, 0.0617], ["N", 0.6667, 0.3333, 0.0617], ["N", 0.8333, 0.6667, 0.0617], ["N", 0.8333, 0.1667, 0.0617], ["Ga", 0.0, 0.5, 0.099], ["Ga", 0.1667, 0.8333, 0.099], ["Ga", 0.0, 0.0, 0.099], ["Ga", 0.1667, 0.3333, 0.099], ["Ga", 0.3333, 0.6667, 0.099], ["Ga", 0.3333, 0.1667, 0.099], ["Ga", 0.5, 0.5, 0.099], ["Ga", 0.6667, 0.8333, 0.099], ["Ga", 0.5, 0.0, 0.099], ["Ga", 0.6667, 0.3333, 0.099], ["Ga", 0.8333, 0.6667, 0.099], ["Ga", 0.8333, 0.1667, 0.099], ["N", 0.1667, 0.6667, 0.1112], ["N", 0.3333, 1.0, 0.1112], ["N", 0.1667, 0.1667, 0.1112], ["N", 0.3333, 0.5, 0.1112], ["N", 0.5, 0.8333, 0.1112], ["N", 0.5, 0.3333, 0.1112], ["N", 0.6667, 0.6667, 0.1112], ["N", 0.8333, 1.0, 0.1112], ["N", 0.6667, 0.1667, 0.1112], ["N", 0.8333, 0.5, 0.1112], ["N", 0.0, 0.8333, 0.1112], ["N", 1.0, 0.3333, 0.1112], ["Ga", 0.1667, 0.6667, 0.1485], ["Ga", 0.3333, 1.0, 0.1485], ["Ga", 0.1667, 0.1667, 0.1485], ["Ga", 0.3333, 0.5, 0.1485], ["Ga", 0.5, 0.8333, 0.1485], ["Ga", 0.5, 0.3333, 0.1485], ["Ga", 0.6667, 0.6667, 0.1485], ["Ga", 0.8333, 1.0, 0.1485], ["Ga", 0.6667, 0.1667, 0.1485], ["Ga", 0.8333, 0.5, 0.1485], ["Ga", 0.0, 0.8333, 0.1485], ["Ga", 1.0, 0.3333, 0.1485], ["N", 0.0, 0.5, 0.1607], ["N", 0.1667, 0.8333, 0.1607], ["N", 0.0, 0.0, 0.1607], ["N", 0.1667, 0.3333, 0.1607], ["N", 0.3333, 0.6667, 0.1607], ["N", 0.3333, 0.1667, 0.1607], ["N", 0.5, 0.5, 0.1607], ["N", 0.6667, 0.8333, 0.1607], ["N", 0.5, 0.0, 0.1607], ["N", 0.6667, 0.3333, 0.1607], ["N", 0.8333, 0.6667, 0.1607], ["N", 0.8333, 0.1667, 0.1607], ["Ga", 0.0, 0.5, 0.198], ["Ga", 0.1667, 0.8333, 0.198], ["Ga", 0.0, 0.0, 0.198], ["Ga", 0.1667, 0.3333, 0.198], ["Ga", 0.3333, 0.6667, 0.198], ["Ga", 0.3333, 0.1667, 0.198], ["Ga", 0.5, 0.5, 0.198], ["Ga", 0.6667, 0.8333, 0.198], ["Ga", 0.5, 0.0, 0.198], ["Ga", 0.6667, 0.3333, 0.198], ["Ga", 0.8333, 0.6667, 0.198], ["Ga", 0.8333, 0.1667, 0.198], ["N", 0.1667, 0.6667, 0.2102], ["N", 0.3333, 1.0, 0.2102], ["N", 0.1667, 0.1667, 0.2102], ["N", 0.3333, 0.5, 0.2102], ["N", 0.5, 0.8333, 0.2102], ["N", 0.5, 0.3333, 0.2102], ["N", 0.6667, 0.6667, 0.2102], ["N", 0.8333, 1.0, 0.2102], ["N", 0.6667, 0.1667, 0.2102], ["N", 0.8333, 0.5, 0.2102], ["N", 0.0, 0.8333, 0.2102], ["N", 1.0, 0.3333, 0.2102], ["H", 0.3333, 1.0, 0.2296], ["H", 0.1667, 0.1667, 0.2296], ["H", 0.3333, 0.5, 0.2296], ["H", 0.5, 0.8333, 0.2296], ["H", 0.6667, 0.6667, 0.2296], ["H", 0.6667, 0.1667, 0.2296], ["H", 0.8333, 0.5, 0.2296], ["H", 0.0, 0.8333, 0.2296], ["H", 1.0, 0.3333, 0.2296], ["O", 0.8316, 0.3101, 0.8963], ["Sr", 0.4597, 0.2305, 0.5939], ["Sr", 0.5602, 0.4521, 0.6477], ["O", 0.4035, 0.3342, 0.9119], ["O", 0.9855, 0.7136, 0.7827], ["Sr", 0.0061, 0.3669, 0.7066], ["O", 0.6854, 0.676, 0.6233], ["O", 0.2748, 0.7329, 0.7426], ["O", 0.5393, 0.501, 0.7364], ["O", 0.8867, 0.464, 0.7325], ["Sr", 0.2681, 0.8733, 0.7759], ["Sr", 0.91, 0.4509, 0.6483], ["Sr", 0.6687, 0.0792, 0.7759], ["O", 0.8048, 0.2563, 0.6792], ["O", 0.8137, 0.5548, 0.8462], ["O", 0.916, 0.4546, 0.5692], ["O", 0.012, 0.0862, 0.9039], ["O", 0.682, 0.3471, 0.6221], ["Sr", 0.9811, 0.0593, 0.9477], ["O", 0.3461, 0.0144, 0.6234], ["O", 0.6044, 0.8241, 0.7807], ["O", 0.4957, 0.2214, 0.8605], ["O", 0.1268, 0.8863, 0.8701], ["O", 0.8841, 0.8869, 0.8324], ["O", 0.1894, 0.1086, 0.7974], ["Sr", 0.5699, 0.7938, 0.6537], ["O", 0.4758, 0.2524, 0.6794], ["Sr", 0.2349, 0.7838, 0.6539], ["O", 0.8147, 0.1343, 0.9631], ["Sr", 0.422, 0.6301, 0.7584], ["Sr", 0.7467, 0.6114, 0.9488], ["Sr", 0.2459, 0.1187, 0.6522], ["Sr", 0.6711, 0.3036, 0.7109], ["O", 0.4782, 0.5639, 0.6781], ["O", 0.5504, 0.0992, 0.5689], ["O", 0.017, 0.3433, 0.6245], ["Sr", 0.6858, 0.319, 0.8236], ["O", 0.364, 0.6855, 0.9624], ["Sr", 0.2398, 0.4634, 0.6532], ["O", 0.2291, 0.7981, 0.5687], ["O", 0.5504, 0.1343, 0.7416], ["O", 0.0172, 0.0124, 0.6241], ["Sr", 0.6937, 0.6636, 0.8195], ["O", 0.8846, 0.7739, 0.5681], ["Sr", 0.124, 0.9011, 0.5946], ["Sr", 0.1211, 0.229, 0.5958], ["O", 0.8075, 0.8931, 0.6784], ["O", 0.4631, 0.8829, 0.9111], ["O", 0.7444, 0.8259, 0.9651], ["Sr", 0.3213, 0.4727, 0.9379], ["Sr", 0.2447, 0.1471, 0.8822], ["Sr", 0.4154, 0.2129, 0.7711], ["O", 0.7968, 0.6352, 0.9053], ["Sr", 0.9409, 0.5605, 0.8845], ["Sr", 0.5854, 0.4632, 0.8787], ["Sr", 0.3525, 0.998, 0.8371], ["Sr", 0.0737, 0.5141, 0.792], ["O", 0.5593, 0.4641, 0.5686], ["Sr", 0.3769, 0.959, 0.7145], ["Sr", 0.0329, 0.9917, 0.7068], ["O", 0.685, 0.0135, 0.6238], ["O", 0.5877, 0.4278, 0.7972], ["Sr", 0.1285, 0.5681, 0.5942], ["O", 0.4564, 0.0207, 0.9656], ["O", 0.2916, 0.5165, 0.7942], ["O", 0.5037, 0.4772, 0.9643], ["O", 0.4582, 0.9058, 0.6757], ["O", 0.4847, 0.0782, 0.7982], ["O", 0.1291, 0.2417, 0.6861], ["O", 0.2276, 0.7495, 0.8162], ["O", 0.8966, 0.131, 0.5686], ["Sr", 0.0466, 0.3052, 0.8864], ["O", 0.1748, 0.5514, 0.9055], ["Sr", 0.0221, 0.7651, 0.8289], ["Sr", 0.5856, 0.9144, 0.9485], ["O", 0.3452, 0.6726, 0.6232], ["Sr", 0.4579, 0.2421, 0.9487], ["Sr", 0.2304, 0.748, 0.9361], ["O", 0.1622, 0.2621, 0.8525], ["Sr", 0.3755, 0.3603, 0.7048], ["O", 0.8758, 0.7752, 0.7313], ["Sr", 0.0574, 0.6962, 0.7199], ["Sr", 0.4508, 0.7585, 0.8179], ["Sr", 0.7923, 0.9014, 0.595], ["Sr", 0.9118, 0.7991, 0.6493], ["Sr", 0.5991, 0.0966, 0.8842], ["O", 0.3438, 0.3424, 0.6242], ["O", 0.6944, 0.3638, 0.9635], ["Sr", 0.8973, 0.1186, 0.6547], ["O", 0.146, 0.2958, 0.9636], ["Sr", 0.5721, 0.121, 0.6526], ["O", 0.1029, 0.5589, 0.6791], ["Sr", 0.3498, 0.3803, 0.8217], ["Sr", 0.4541, 0.5689, 0.5944], ["Sr", 0.7862, 0.2294, 0.5945], ["Sr", 0.0038, 0.9245, 0.7693], ["Sr", 0.4536, 0.8946, 0.5959], ["O", 0.009, 0.6748, 0.6227], ["Sr", 0.6655, 0.7245, 0.7109], ["Sr", 0.7632, 0.5535, 0.7596], ["O", 0.8731, 0.2709, 0.8024], ["O", 0.0144, 0.5779, 0.9637], ["Sr", 0.3932, 0.7155, 0.8784], ["O", 0.5042, 0.5961, 0.8494], ["O", 0.2171, 0.4346, 0.5688], ["O", 0.2478, 0.1224, 0.5691], ["O", 0.5824, 0.7909, 0.5695], ["O", 0.1994, 0.9946, 0.7406], ["Sr", 0.9039, 0.8661, 0.8793], ["Sr", 0.001, 0.1283, 0.8203], ["Sr", 0.7889, 0.5624, 0.5935], ["O", 0.1255, 0.8935, 0.679], ["O", 0.5042, 0.9196, 0.853], ["O", 0.1184, 0.9615, 0.9752], ["Sr", 0.8845, 0.3521, 0.9421]]}, "structure_after_r2scan": {"lattice_angstrom": [[9.567, 5.524, 0.0], [-9.567, 5.524, 0.0], [0.0, 0.0, 52.475]], "sites_fractional": [["Ga", 0.9806, 0.487, 0.536], ["Ga", 0.1787, 0.8258, 0.5361], ["Ga", 0.0002, 0.9998, 0.5315], ["Ga", 0.1732, 0.3512, 0.5363], ["Ga", 0.3334, 0.6665, 0.5308], ["Ga", 0.3131, 0.1535, 0.5359], ["Ga", 0.5112, 0.492, 0.5361], ["Ga", 0.6475, 0.8208, 0.5362], ["Ga", 0.5067, 0.0176, 0.5362], ["Ga", 0.667, 0.3332, 0.5307], ["Ga", 0.8407, 0.6869, 0.5358], ["Ga", 0.8459, 0.1588, 0.5361], ["N", 0.1577, 0.6513, 0.5224], ["N", 0.3335, 0.9994, 0.5227], ["N", 0.1603, 0.1753, 0.5223], ["N", 0.3476, 0.5054, 0.5225], ["N", 0.4943, 0.8418, 0.5224], ["N", 0.491, 0.3177, 0.5224], ["N", 0.6661, 0.6661, 0.5227], ["N", 0.8245, 0.9843, 0.5224], ["N", 0.6815, 0.172, 0.5226], ["N", 0.8276, 0.5092, 0.5224], ["N", 0.0157, 0.8397, 0.5224], ["N", 0.0001, 0.3328, 0.5227], ["Ga", 0.1644, 0.6646, 0.4852], ["Ga", 0.3334, 0.9999, 0.4859], ["Ga", 0.1666, 0.1689, 0.4852], ["Ga", 0.3353, 0.4996, 0.4853], ["Ga", 0.5004, 0.8357, 0.4852], ["Ga", 0.4976, 0.3312, 0.4852], ["Ga", 0.6666, 0.6667, 0.4858], ["Ga", 0.8312, 0.9977, 0.4853], ["Ga", 0.6688, 0.1663, 0.4852], ["Ga", 0.8337, 0.5025, 0.4851], ["Ga", 0.0023, 0.8335, 0.4852], ["Ga", 0.0002, 0.3333, 0.4859], ["N", 0.0, 0.5, 0.473], ["N", 0.1667, 0.8333, 0.473], ["N", 0.0, 0.0, 0.473], ["N", 0.1667, 0.3333, 0.473], ["N", 0.3333, 0.6667, 0.473], ["N", 0.3333, 0.1667, 0.473], ["N", 0.5, 0.5, 0.473], ["N", 0.6667, 0.8333, 0.473], ["N", 0.5, 0.0, 0.473], ["N", 0.6667, 0.3333, 0.473], ["N", 0.8333, 0.6667, 0.473], ["N", 0.8333, 0.1667, 0.473], ["Ga", 0.0, 0.5, 0.4357], ["Ga", 0.1667, 0.8333, 0.4357], ["Ga", 0.0, 0.0, 0.4357], ["Ga", 0.1667, 0.3333, 0.4357], ["Ga", 0.3333, 0.6667, 0.4357], ["Ga", 0.3333, 0.1667, 0.4357], ["Ga", 0.5, 0.5, 0.4357], ["Ga", 0.6667, 0.8333, 0.4357], ["Ga", 0.5, 0.0, 0.4357], ["Ga", 0.6667, 0.3333, 0.4357], ["Ga", 0.8333, 0.6667, 0.4357], ["Ga", 0.8333, 0.1667, 0.4357], ["N", 0.1667, 0.6667, 0.4235], ["N", 0.3333, 1.0, 0.4235], ["N", 0.1667, 0.1667, 0.4235], ["N", 0.3333, 0.5, 0.4235], ["N", 0.5, 0.8333, 0.4235], ["N", 0.5, 0.3333, 0.4235], ["N", 0.6667, 0.6667, 0.4235], ["N", 0.8333, 1.0, 0.4235], ["N", 0.6667, 0.1667, 0.4235], ["N", 0.8333, 0.5, 0.4235], ["N", 0.0, 0.8333, 0.4235], ["N", 1.0, 0.3333, 0.4235], ["Ga", 0.1667, 0.6667, 0.3862], ["Ga", 0.3333, 1.0, 0.3862], ["Ga", 0.1667, 0.1667, 0.3862], ["Ga", 0.3333, 0.5, 0.3862], ["Ga", 0.5, 0.8333, 0.3862], ["Ga", 0.5, 0.3333, 0.3862], ["Ga", 0.6667, 0.6667, 0.3862], ["Ga", 0.8333, 1.0, 0.3862], ["Ga", 0.6667, 0.1667, 0.3862], ["Ga", 0.8333, 0.5, 0.3862], ["Ga", 0.0, 0.8333, 0.3862], ["Ga", 1.0, 0.3333, 0.3862], ["N", 0.0, 0.5, 0.374], ["N", 0.1667, 0.8333, 0.374], ["N", 0.0, 0.0, 0.374], ["N", 0.1667, 0.3333, 0.374], ["N", 0.3333, 0.6667, 0.374], ["N", 0.3333, 0.1667, 0.374], ["N", 0.5, 0.5, 0.374], ["N", 0.6667, 0.8333, 0.374], ["N", 0.5, 0.0, 0.374], ["N", 0.6667, 0.3333, 0.374], ["N", 0.8333, 0.6667, 0.374], ["N", 0.8333, 0.1667, 0.374], ["Ga", 0.0, 0.5, 0.3367], ["Ga", 0.1667, 0.8333, 0.3367], ["Ga", 0.0, 0.0, 0.3367], ["Ga", 0.1667, 0.3333, 0.3367], ["Ga", 0.3333, 0.6667, 0.3367], ["Ga", 0.3333, 0.1667, 0.3367], ["Ga", 0.5, 0.5, 0.3367], ["Ga", 0.6667, 0.8333, 0.3367], ["Ga", 0.5, 0.0, 0.3367], ["Ga", 0.6667, 0.3333, 0.3367], ["Ga", 0.8333, 0.6667, 0.3367], ["Ga", 0.8333, 0.1667, 0.3367], ["N", 0.1667, 0.6667, 0.3245], ["N", 0.3333, 1.0, 0.3245], ["N", 0.1667, 0.1667, 0.3245], ["N", 0.3333, 0.5, 0.3245], ["N", 0.5, 0.8333, 0.3245], ["N", 0.5, 0.3333, 0.3245], ["N", 0.6667, 0.6667, 0.3245], ["N", 0.8333, 1.0, 0.3245], ["N", 0.6667, 0.1667, 0.3245], ["N", 0.8333, 0.5, 0.3245], ["N", 0.0, 0.8333, 0.3245], ["N", 1.0, 0.3333, 0.3245], ["H", 0.3333, 1.0, 0.3051], ["H", 0.1667, 0.1667, 0.3051], ["H", 0.3333, 0.5, 0.3051], ["H", 0.5, 0.8333, 0.3051], ["H", 0.6667, 0.6667, 0.3051], ["H", 0.6667, 0.1667, 0.3051], ["H", 0.8333, 0.5, 0.3051], ["H", 0.0, 0.8333, 0.3051], ["H", 1.0, 0.3333, 0.3051], ["Ga", 0.0044, 0.515, 0.9969], ["Ga", 0.1621, 0.8488, 0.9993], ["Ga", 0.016, 0.9952, 0.0024], ["Ga", 0.1576, 0.3291, 0.998], ["Ga", 0.3377, 0.6709, 0.997], ["Ga", 0.3283, 0.163, 0.0079], ["Ga", 0.4891, 0.4919, 0.9982], ["Ga", 0.6827, 0.8325, 0.9979], ["Ga", 0.4951, 0.0051, 0.9986], ["Ga", 0.6685, 0.3321, 0.9978], ["Ga", 0.8281, 0.6609, 0.0089], ["Ga", 0.8301, 0.1621, 0.9975], ["N", 0.1728, 0.6804, 0.0102], ["N", 0.3302, 0.998, 0.0144], ["N", 0.1663, 0.171, 0.0143], ["N", 0.3269, 0.4983, 0.011], ["N", 0.5109, 0.8388, 0.0096], ["N", 0.4999, 0.3307, 0.0119], ["N", 0.6581, 0.6578, 0.0125], ["N", 0.8457, 0.0016, 0.0113], ["N", 0.6661, 0.1664, 0.0116], ["N", 0.832, 0.4959, 0.0127], ["N", 0.9934, 0.8238, 0.0157], ["N", 0.9949, 0.3386, 0.0101], ["Ga", 0.1679, 0.6685, 0.048], ["Ga", 0.3336, 0.9977, 0.0509], ["Ga", 0.1653, 0.1685, 0.0509], ["Ga", 0.3315, 0.4998, 0.0483], ["Ga", 0.5013, 0.834, 0.0476], ["Ga", 0.5028, 0.3354, 0.0496], ["Ga", 0.6628, 0.6661, 0.0501], ["Ga", 0.8344, 0.0008, 0.0487], ["Ga", 0.6668, 0.1664, 0.0485], ["Ga", 0.8338, 0.4964, 0.05], ["Ga", 0.0012, 0.8337, 0.0518], ["Ga", 0.9988, 0.334, 0.0478], ["N", 0.0, 0.5, 0.0617], ["N", 0.1667, 0.8333, 0.0617], ["N", 0.0, 0.0, 0.0617], ["N", 0.1667, 0.3333, 0.0617], ["N", 0.3333, 0.6667, 0.0617], ["N", 0.3333, 0.1667, 0.0617], ["N", 0.5, 0.5, 0.0617], ["N", 0.6667, 0.8333, 0.0617], ["N", 0.5, 0.0, 0.0617], ["N", 0.6667, 0.3333, 0.0617], ["N", 0.8333, 0.6667, 0.0617], ["N", 0.8333, 0.1667, 0.0617], ["Ga", 0.0, 0.5, 0.099], ["Ga", 0.1667, 0.8333, 0.099], ["Ga", 0.0, 0.0, 0.099], ["Ga", 0.1667, 0.3333, 0.099], ["Ga", 0.3333, 0.6667, 0.099], ["Ga", 0.3333, 0.1667, 0.099], ["Ga", 0.5, 0.5, 0.099], ["Ga", 0.6667, 0.8333, 0.099], ["Ga", 0.5, 0.0, 0.099], ["Ga", 0.6667, 0.3333, 0.099], ["Ga", 0.8333, 0.6667, 0.099], ["Ga", 0.8333, 0.1667, 0.099], ["N", 0.1667, 0.6667, 0.1112], ["N", 0.3333, 1.0, 0.1112], ["N", 0.1667, 0.1667, 0.1112], ["N", 0.3333, 0.5, 0.1112], ["N", 0.5, 0.8333, 0.1112], ["N", 0.5, 0.3333, 0.1112], ["N", 0.6667, 0.6667, 0.1112], ["N", 0.8333, 1.0, 0.1112], ["N", 0.6667, 0.1667, 0.1112], ["N", 0.8333, 0.5, 0.1112], ["N", 0.0, 0.8333, 0.1112], ["N", 1.0, 0.3333, 0.1112], ["Ga", 0.1667, 0.6667, 0.1485], ["Ga", 0.3333, 1.0, 0.1485], ["Ga", 0.1667, 0.1667, 0.1485], ["Ga", 0.3333, 0.5, 0.1485], ["Ga", 0.5, 0.8333, 0.1485], ["Ga", 0.5, 0.3333, 0.1485], ["Ga", 0.6667, 0.6667, 0.1485], ["Ga", 0.8333, 1.0, 0.1485], ["Ga", 0.6667, 0.1667, 0.1485], ["Ga", 0.8333, 0.5, 0.1485], ["Ga", 0.0, 0.8333, 0.1485], ["Ga", 1.0, 0.3333, 0.1485], ["N", 0.0, 0.5, 0.1607], ["N", 0.1667, 0.8333, 0.1607], ["N", 0.0, 0.0, 0.1607], ["N", 0.1667, 0.3333, 0.1607], ["N", 0.3333, 0.6667, 0.1607], ["N", 0.3333, 0.1667, 0.1607], ["N", 0.5, 0.5, 0.1607], ["N", 0.6667, 0.8333, 0.1607], ["N", 0.5, 0.0, 0.1607], ["N", 0.6667, 0.3333, 0.1607], ["N", 0.8333, 0.6667, 0.1607], ["N", 0.8333, 0.1667, 0.1607], ["Ga", 0.0, 0.5, 0.198], ["Ga", 0.1667, 0.8333, 0.198], ["Ga", 0.0, 0.0, 0.198], ["Ga", 0.1667, 0.3333, 0.198], ["Ga", 0.3333, 0.6667, 0.198], ["Ga", 0.3333, 0.1667, 0.198], ["Ga", 0.5, 0.5, 0.198], ["Ga", 0.6667, 0.8333, 0.198], ["Ga", 0.5, 0.0, 0.198], ["Ga", 0.6667, 0.3333, 0.198], ["Ga", 0.8333, 0.6667, 0.198], ["Ga", 0.8333, 0.1667, 0.198], ["N", 0.1667, 0.6667, 0.2102], ["N", 0.3333, 1.0, 0.2102], ["N", 0.1667, 0.1667, 0.2102], ["N", 0.3333, 0.5, 0.2102], ["N", 0.5, 0.8333, 0.2102], ["N", 0.5, 0.3333, 0.2102], ["N", 0.6667, 0.6667, 0.2102], ["N", 0.8333, 1.0, 0.2102], ["N", 0.6667, 0.1667, 0.2102], ["N", 0.8333, 0.5, 0.2102], ["N", 0.0, 0.8333, 0.2102], ["N", 1.0, 0.3333, 0.2102], ["H", 0.3333, 1.0, 0.2296], ["H", 0.1667, 0.1667, 0.2296], ["H", 0.3333, 0.5, 0.2296], ["H", 0.5, 0.8333, 0.2296], ["H", 0.6667, 0.6667, 0.2296], ["H", 0.6667, 0.1667, 0.2296], ["H", 0.8333, 0.5, 0.2296], ["H", 0.0, 0.8333, 0.2296], ["H", 1.0, 0.3333, 0.2296], ["O", 0.7922, 0.2825, 0.896], ["Sr", 0.4446, 0.2183, 0.5941], ["Sr", 0.5456, 0.4385, 0.6475], ["O", 0.3511, 0.2935, 0.9123], ["O", 0.9339, 0.6635, 0.7815], ["Sr", 0.991, 0.3661, 0.7066], ["O", 0.6702, 0.6642, 0.6227], ["O", 0.2112, 0.6776, 0.7394], ["O", 0.496, 0.4923, 0.7357], ["O", 0.8316, 0.4327, 0.7299], ["Sr", 0.2141, 0.8078, 0.7761], ["Sr", 0.8903, 0.4334, 0.6478], ["Sr", 0.5955, 0.0317, 0.7779], ["O", 0.7896, 0.2376, 0.678], ["O", 0.748, 0.5055, 0.8455], ["O", 0.9039, 0.4437, 0.5684], ["O", 0.9637, 0.0486, 0.9039], ["O", 0.6655, 0.3331, 0.6214], ["Sr", 0.96, 0.0427, 0.948], ["O", 0.3304, 0.0006, 0.6232], ["O", 0.509, 0.7834, 0.7803], ["O", 0.4392, 0.1704, 0.8618], ["O", 0.0648, 0.8376, 0.8697], ["O", 0.825, 0.8384, 0.8303], ["O", 0.1151, 0.1023, 0.7932], ["Sr", 0.5524, 0.7798, 0.653], ["O", 0.4587, 0.2388, 0.678], ["Sr", 0.2145, 0.767, 0.654], ["O", 0.8009, 0.1263, 0.9634], ["Sr", 0.3543, 0.5825, 0.7573], ["Sr", 0.7195, 0.596, 0.948], ["Sr", 0.2282, 0.1026, 0.6526], ["Sr", 0.6339, 0.247, 0.7098], ["O", 0.4568, 0.5482, 0.6764], ["O", 0.5405, 0.0904, 0.5689], ["O", 0.0005, 0.3292, 0.6234], ["Sr", 0.6103, 0.2682, 0.8233], ["O", 0.3491, 0.6728, 0.9625], ["Sr", 0.2226, 0.4495, 0.6528], ["O", 0.2197, 0.7895, 0.5686], ["O", 0.4934, 0.0907, 0.742], ["O", 0.0027, 0.998, 0.6241], ["Sr", 0.6268, 0.6083, 0.8205], ["O", 0.8754, 0.7646, 0.5682], ["Sr", 0.1104, 0.8885, 0.5948], ["Sr", 0.1083, 0.2175, 0.596], ["O", 0.7864, 0.8763, 0.678], ["O", 0.4354, 0.8523, 0.9112], ["O", 0.733, 0.818, 0.9649], ["Sr", 0.294, 0.4506, 0.9378], ["Sr", 0.192, 0.1052, 0.8819], ["Sr", 0.3438, 0.1566, 0.7699], ["O", 0.742, 0.6007, 0.9037], ["Sr", 0.887, 0.5278, 0.8827], ["Sr", 0.528, 0.417, 0.8785], ["Sr", 0.2919, 0.9376, 0.8398], ["Sr", 0.9983, 0.4616, 0.7935], ["O", 0.5496, 0.4555, 0.5686], ["Sr", 0.3267, 0.9096, 0.7147], ["Sr", 0.0012, 0.971, 0.7073], ["O", 0.668, 0.9991, 0.6232], ["O", 0.5218, 0.3837, 0.796], ["Sr", 0.1143, 0.5557, 0.5945], ["O", 0.4491, 0.0145, 0.9657], ["O", 0.2203, 0.4749, 0.7941], ["O", 0.4829, 0.4639, 0.964], ["O", 0.4396, 0.8918, 0.6761], ["O", 0.4019, 0.0285, 0.799], ["O", 0.107, 0.2232, 0.6862], ["O", 0.1613, 0.6983, 0.8186], ["O", 0.8878, 0.1225, 0.5684], ["Sr", 0.0056, 0.2728, 0.8868], ["O", 0.1421, 0.5159, 0.9074], ["Sr", 0.9568, 0.7148, 0.828], ["Sr", 0.566, 0.8982, 0.9481], ["O", 0.3303, 0.6607, 0.6228], ["Sr", 0.4327, 0.2226, 0.9485], ["Sr", 0.2047, 0.7196, 0.9355], ["O", 0.098, 0.2101, 0.8521], ["Sr", 0.3551, 0.3454, 0.7033], ["O", 0.8291, 0.7572, 0.7323], ["Sr", 0.0004, 0.673, 0.7229], ["Sr", 0.3778, 0.6956, 0.8188], ["Sr", 0.779, 0.8897, 0.5952], ["Sr", 0.8939, 0.7847, 0.6494], ["Sr", 0.5598, 0.0595, 0.8833], ["O", 0.3295, 0.3277, 0.6237], ["O", 0.6762, 0.3557, 0.9633], ["Sr", 0.8829, 0.1055, 0.6552], ["O", 0.129, 0.2781, 0.9647], ["Sr", 0.5533, 0.1038, 0.6518], ["O", 0.0853, 0.5392, 0.6761], ["Sr", 0.2719, 0.3235, 0.8182], ["Sr", 0.4416, 0.5571, 0.5945], ["Sr", 0.7739, 0.2173, 0.5945], ["Sr", 0.9533, 0.8844, 0.7705], ["Sr", 0.4403, 0.8835, 0.5958], ["O", 0.9939, 0.6621, 0.6223], ["Sr", 0.6243, 0.7117, 0.711], ["Sr", 0.7001, 0.5118, 0.7584], ["O", 0.7981, 0.2231, 0.8041], ["O", 1.0, 0.5626, 0.9637], ["Sr", 0.3592, 0.6737, 0.8798], ["O", 0.4424, 0.5457, 0.8503], ["O", 0.208, 0.4254, 0.5689], ["O", 0.2344, 0.1095, 0.5683], ["O", 0.5707, 0.7796, 0.5688], ["O", 0.1491, 0.939, 0.7429], ["Sr", 0.8502, 0.8313, 0.8784], ["Sr", 0.9253, 0.0851, 0.82], ["Sr", 0.7761, 0.5516, 0.5935], ["O", 0.1024, 0.8762, 0.6798], ["O", 0.453, 0.8718, 0.8533], ["O", 0.1221, 0.966, 0.9753], ["Sr", 0.8612, 0.3384, 0.9412]]}, "definitions": "The barrier for holes is the channel's valence edge less the insulator's, and that for electrons is the insulator's conduction edge less the channel's. By our own rule, the glass's valence edge passes over one filled level for every 20 anions, which in oxides usually puts it 0.2 to 0.7 eV under the highest, and with nitrogen can put it further. Its conduction edge passes over up to as many empty levels that are spread over fewer than ten atoms.", "run_times": ["r²SCAN and HSE06 on the channel's crystal (4 atoms): 11 s on 16 vCPUs (Intel Xeon).", "melt, quench and vibrations of the glass with PET-MAD, 6 runs (100 atoms): 852 to 1,405 s each on 4 vCPUs (AMD EPYC, Intel Xeon).", "r²SCAN relaxation of the glass in the DFT code, 6 runs (100 atoms): 129 to 1,080 s each on 16 vCPUs (AMD EPYC, Intel Xeon).", "levels of the glass in the DFT code, once with HSE06 and twice with dielectric-dependent PBE0, 6 runs (100 atoms): 289 to 394 s each on 16 vCPUs (AMD EPYC, Intel Xeon).", "melt and quench of the insulator on the channel with PET-MAD, 10 runs (283 atoms): 1,301 to 3,777 s each on 16 vCPUs (AMD EPYC).", "r²SCAN relaxation of the stack in the DFT code, 10 runs (373 atoms): 446 to 1,446 s each on 16 vCPUs (AMD EPYC, Intel Xeon)."]}